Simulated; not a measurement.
{"formula": "Sr3Pb(CO3)4", "space_group": "R32", "property": "Bader charges", "method": {"name": "r²SCAN, with Bader's analysis of the density", "program": "our DFT code", "known_error": "In our tests on over 100 crystals, our DFT code's and VASP's mean charges of an element differed by 0.01 e in the median, and by about 0.3 e at most, in perchlorates, where our DFT code's match a calculation with all the electrons."}, "notes": ["A Bader charge is not an oxidation state: in a salt it's usually smaller, and in an alloy it also counts how the atoms share the space.", "Our own script averages the atoms' charges, and gives any maximum of the density on a bond between two like atoms of a non-metal or metalloid to those atoms.", "The values leave out spin–orbit coupling.", "The remaining notes are on the crystal's structure and ground state.", "The gap in r²SCAN is typically 20 to 30% too narrow, by our tests.", "With spin–orbit coupling a gap in r²SCAN is usually too narrow, so it needn't be nearer the real one than the gap without."], "values": {"mean_charges_e": {"Sr": 1.7, "Pb": 1.53, "C": 2.36, "O": -1.34}, "mean_basin_volumes_Å3": {"Sr": 17.8, "Pb": 23.4, "C": 3.5, "O": 17.0}}, "structure": {"cell": {"a": 10.486, "c": 9.296}, "sites": [["Sr", "9d", 0.5193, 0, 0], ["Pb", "3a", 0, 0, 0], ["C", "3b", 0, 0, 0.5], ["C", "9e", 0.4793, 0, 0.5], ["O", "9e", 0.6013, 0, 0.5], ["O", "9e", 0.8774, 0, 0.5], ["O", "18f", 0.0225, 0.2105, 0.8336]], "relaxed_in": "r²SCAN", "starting_structure": "a calculated one from the Alexandria database"}, "ground_state": {"method": "r²SCAN", "program": "our DFT code", "energy_above_hull_meV_per_atom": 59, "magnetic_order": "none"}, "run_times": {"this_property": ["Our DFT code, r²SCAN single point with Bader charges (20 atoms, 144 k-points): 45 s on 4 vCPUs (Intel Xeon)."]}}